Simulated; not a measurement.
{"formula": "Ba4GaTaO8", "space_group": "Cmmm", "property": "relaxed structure and formation energy", "method": {"name": "r²SCAN", "program": "dft", "known_error": "On oxides and halides in our tests, it missed measured formation enthalpies by 0.07 eV per atom and volumes by 1% on average. Its competing phases and elements may have used any of our builds. Put on one zero, their energies agreed within 0.13 meV per atom in nine of ten, but about one magnetic run in fifty ended in another state."}, "notes": ["A learned potential took the relaxation's first steps, and DFT finished it. No distortion of lower symmetry was looked for, except any that an order of spins or orbitals brings, so the crystal may be unstable against one.", "The values with spin–orbit coupling rest on a further run, with no atom moved. All the others leave it out.", "The hull is built from a list of measured and predicted phases of these elements, in the same method. Most of those were relaxed by a learned potential and then loosely by DFT, which in a few left the potential's cell as it was.", "In our tests the cohesive energies of 22 transition metals missed by 0.4 eV per atom on average, and a compound carries its elements' errors in proportion.", "A label such as Ba1 counts that element's sites, in the structure's order.", "The formation energy is relative to bcc Ba, α-Ga, bcc Ta and O₂ molecules.", "Our list of phases has no other structure of this formula, so none was compared.", "In a wide-gap oxide of Ti, V, Nb, Ta, Mo or W, the gap in r²SCAN is typically 0 to 15% below the measured edge of absorption, by our tests."], "values": {"formation_energy_eV_per_atom": -2.983, "energy_above_hull_meV_per_atom": 0, "cohesive_energy_eV_per_atom": 5.96, "band_gap_eV": 3.81, "gap_is_direct": true, "least_direct_gap_eV": 3.81, "density_g_per_cm3": 7.02, "volume_Å3_per_atom": 15.68, "magnetic_order": "none", "formation_energy_with_spin_orbit_eV_per_atom": -2.982, "band_gap_with_spin_orbit_eV": 3.79, "least_direct_gap_with_spin_orbit_eV": 3.79, "dimensions_of_bonding": 3, "is_polar": false, "nearest_neighbours_Å": {"Ga–O": 1.97, "Ta–O": 1.99, "Ba–O": 2.7}, "neighbours": {"Ba1 and Ba2": "9 O at 2.70 to 2.88 Å", "Ga": "6 O (2 at 1.97 and 4 at 2.08 Å) [GaO₆ octahedron]", "Ta": "6 O (4 at 1.99 and 2 at 2.02 Å) [TaO₆ octahedron]", "O1": "1 Ga at 1.97 Å and 5 Ba (1 at 2.71 and 4 at 2.88 Å)", "O2": "1 Ta at 2.02 Å and 5 Ba (1 at 2.70 and 4 at 2.88 Å)", "O3": "1 Ta at 1.99 Å, 1 Ga at 2.08 Å (Ta–O–Ga 180°) and 4 Ba (2 at 2.79 and 2 at 2.82 Å)"}, "shortest_distances_of_other_pairs_Å": {"Ba–Ga": 3.45, "Ba–Ta": 3.46, "Ba–Ba": 3.82}, "lowest_mixture_of_other_formulas": [{"formula": "Ba4Ta2O9", "space_group": "P6_3/m", "share_of_atoms": 0.536, "formation_energy_eV_per_atom": -3.232, "structure_is_from": "the Materials Project"}, {"formula": "Ba4Ga2O7", "space_group": "P2_1/c", "share_of_atoms": 0.464, "formation_energy_eV_per_atom": -2.658, "structure_is_from": "the Materials Project"}], "energy_above_that_mixture_meV_per_atom": -17}, "structure": {"cell": {"a": 5.76, "b": 13.257, "c": 5.75}, "sites": [["Ba", "4i", 0, 0.3527, 0], ["Ba", "4j", 0, 0.144, 0.5], ["Ga", "2a", 0, 0, 0], ["Ta", "2c", 0.5, 0, 0.5], ["O", "4i", 0, 0.1483, 0], ["O", "4j", 0, 0.348, 0.5], ["O", "8o", 0.2559, 0, 0.2557]], "relaxed_in": "r²SCAN", "before_relaxation": {"source": "a calculated one, made by putting other elements into a structure from the Materials Project or the Crystallography Open Database and relaxing it with the learned potential PET-OMat", "space_group": "Cmmm", "cell": {"a": 5.855, "b": 13.319, "c": 5.848}, "sites": [["Ba", "4i", 0, 0.3536, 0], ["Ba", "4j", 0, 0.1434, 0.5], ["Ga", "2a", 0, 0, 0], ["Ta", "2c", 0.5, 0, 0.5], ["O", "4i", 0, 0.1486, 0], ["O", "4j", 0, 0.3471, 0.5], ["O", "8o", 0.2579, 0, 0.2573]]}}, "notes_on_the_results": {"notes": ["Through its 9 O, Ba1 shares faces with 5 Ba, 2 Ga and 2 Ta, edges with 4 Ba, and corners with 8 Ba and 1 Ga. Through its 9 O, Ba2 shares faces with 5 Ba, 2 Ga and 2 Ta, edges with 4 Ba, and corners with 8 Ba and 1 Ta. Through its 6 O, Ga shares faces with 8 Ba, and corners with 2 Ba and 4 Ta. Through its 6 O, Ta shares faces with 8 Ba, and corners with 2 Ba and 4 Ga.", "No moments survive from a start with parallel spins.", "The band gap is direct, at the zone-boundary point k = (0, 1, 0). Here k is in the reciprocal axes of the conventional cell."]}, "run_times": {"relaxation_and_ground_state": ["The learned potential PET-MAD, first guess at the structure, which DFT may not use (14 atoms): 14 s on 4 vCPUs (Intel Xeon).", "r²SCAN single point, 3 runs (14 atoms): from 13 s (36 k-points) to 27 s (200 k-points) on 4 vCPUs (Intel Xeon), summing to 62 s.", "r²SCAN relaxation (14 atoms, 48 k-points, 5 steps): 17 s on 4 vCPUs (Intel Xeon Platinum 8375C).", "r²SCAN single point with band energies, 2 runs (14 atoms, 48 k-points): 12 s (bands at 58 k-points) and 13 s (bands at 4 k-points) on 4 vCPUs (Intel Xeon).", "r²SCAN+SOC single point with band energies (14 atoms, 36 k-points, bands at 9 k-points): 15 s on 4 vCPUs (AMD EPYC 9R45).", "Together these used 8.9 vCPU-minutes."]}}